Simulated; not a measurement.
{"formula": "Tl2CaBr4", "space_group": "Pbam", "property": "relaxed structure and formation energy", "method": {"name": "r²SCAN+rVV10", "program": "our DFT code"}, "notes": ["A learned potential took the relaxation's first steps, and DFT finished it. No distortion of lower symmetry was looked for, except any that an order of spins or orbitals brings, so the crystal may be unstable against one.", "The values with spin–orbit coupling rest on a further run, with no atom moved. All the others leave it out. In our tests on six compounds, our DFT code and VASP differed by 0.01 eV per atom on average in the coupling's effect on the formation energy.", "The hull is built from a list of measured and predicted phases of these elements, in the same method. Most of those were relaxed by a learned potential and then loosely by DFT, which in a few left the potential's cell as it was.", "Without spin–orbit coupling, which lowers free atoms of Tl, Pb, Bi and Po, the cohesive energy is too high.", "A label such as Br1 counts that element's sites, in the structure's order.", "The formation energy is relative to hcp Tl, fcc Ca and solid Br₂.", "Our list of phases has no other structure of this formula, so none was compared.", "Without spin–orbit coupling, the gap in r²SCAN+rVV10 of a halide of Tl or Pb is typically about 10% too narrow.", "With spin–orbit coupling a gap in r²SCAN+rVV10 is usually too narrow, so it needn't be nearer the real one than the gap without."], "structure": {"cell": {"a": 8.436, "b": 12.853, "c": 4.384}, "sites": [["Tl", "4g", 0.0841, 0.3235, 0], ["Ca", "2b", 0, 0, 0.5], ["Br", "4g", 0.2108, 0.0603, 0], ["Br", "4h", 0.1342, 0.7966, 0.5]], "relaxed_in": "r²SCAN+rVV10", "before_relaxation": {"source": "a guess, made by putting other elements into another crystal's structure, and relaxing or resizing it with learned potentials", "space_group": "Pbam", "cell": {"a": 8.472, "b": 13.228, "c": 4.422}, "sites": [["Tl", "4g", 0.0816, 0.3212, 0], ["Ca", "2b", 0, 0, 0.5], ["Br", "4g", 0.2112, 0.0578, 0], ["Br", "4h", 0.1321, 0.8006, 0.5]]}}, "values": {"formation_energy_eV_per_atom": -1.534, "energy_above_hull_meV_per_atom": 14, "cohesive_energy_eV_per_atom": 3.37, "band_gap_eV": 3.22, "gap_is_direct": true, "least_direct_gap_eV": 3.22, "density_g_per_cm3": 5.37, "volume_Å3_per_atom": 33.95, "magnetic_order": "none", "formation_energy_with_spin_orbit_eV_per_atom": -1.483, "band_gap_with_spin_orbit_eV": 2.99, "least_direct_gap_with_spin_orbit_eV": 2.99, "dimensions_of_bonding": 3, "is_polar": false, "nearest_neighbours_Å": {"Ca–Br": 2.85, "Tl–Br": 3.25}, "neighbours": {"Tl": "7 Br at 3.25 to 3.55 Å", "Ca": "6 Br (2 at 2.85 and 4 at 2.93 Å) [CaBr₆ octahedron, angles 83 to 97°]", "Br1": "2 Ca at 2.93 Å (97° apart) and 3 Tl (1 at 3.49, 1 at 3.50 and 1 at 3.55 Å)", "Br2": "1 Ca at 2.85 Å and 4 Tl at 3.25 Å"}, "lowest_mixture_of_other_formulas": [{"formula": "TlCaBr3", "space_group": "Cmcm", "share_of_atoms": 0.714, "formation_energy_eV_per_atom": -1.785, "structure_is_from": "the Materials Project"}, {"formula": "TlBr", "space_group": "Pm-3m", "share_of_atoms": 0.286, "formation_energy_eV_per_atom": -0.954, "structure_is_from": "the Materials Project"}], "energy_above_that_mixture_meV_per_atom": 14}, "notes_on_the_results": {"notes": ["Through its 7 Br, Tl shares faces with 2 Tl, edges with 3 Tl and 4 Ca, and corners with 6 Tl and 2 Ca. Through its 6 Br, Ca shares edges with 8 Tl and 2 Ca, and corners with 4 Tl.", "The relaxed crystal is itself among the listed phases, one built by analogy with a form of K₂CaBr₄.", "No moments survive from a start with parallel spins.", "The band gap is direct, at the zone-boundary point k = (0, 0, 0.5). Here k is in the reciprocal axes of the conventional cell."], "on_the_method": {"known_error": "On compounds with a large volume per atom in our tests, it missed measured formation enthalpies by 0.06 eV per atom and volumes by 1.7% on average. Its competing phases and elements may have used any of our builds. Put on one zero, their energies agreed within 0.13 meV per atom in nine of ten, but about one magnetic run in fifty ended in another state."}}, "run_times": {"relaxation_and_ground_state": ["The learned potential PET-MAD, first guess at the structure, which DFT may not use (14 atoms): 18 s on 4 vCPUs (AMD EPYC).", "Our DFT code, r²SCAN+rVV10 single point, 2 runs (14 atoms): 10 s (16 k-points) and 18 s (24 k-points, spin-polarised) on 4 vCPUs (Intel Xeon).", "Our DFT code, r²SCAN+rVV10 relaxation, 2 runs (14 atoms): 11 s (72 k-points, 2 steps) and 12 s (24 k-points, 6 steps) on 16 vCPUs (Intel Xeon).", "Our DFT code, r²SCAN+rVV10 single point with band energies, 2 runs (14 atoms, 30 k-points): 8 s (bands at 19 k-points) and 10 s (bands at 54 k-points) on 16 vCPUs (AMD EPYC).", "Our DFT code, r²SCAN+rVV10+SOC single point with band energies, 2 runs (14 atoms, 16 k-points): 12 s (bands at 11 k-points) and 17 s (with a search for the band edges over many further k-points) on 16 vCPUs (AMD EPYC).", "Together these used 22 vCPU-minutes."]}}